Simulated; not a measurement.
{"formula": "KTl2MnBr6", "space_group": "P-1", "property": "magnetocrystalline anisotropy and orbital moments", "method": {"name": "r²SCAN with spin–orbit coupling, in the projected form, by second variation", "program": "dft", "known_error": "Our tests hardly cover such a crystal, and so don't give its error. r²SCAN has no unique form for spins that can tilt. On 60 random magnets with small cells, in the DFT code but with older PAW data and coarser k-meshes, the spin–orbit part in its multicollinear form, which we trust less, differed from the projected form's by a median of 21%, and had the other sign for 6. In the projected form, second variation came within 10% of self-consistent runs for 56 of the 58 of those that had both."}, "notes": ["These values belong to the calculated collinear order, which may well not be the real one, and another order would have others.", "With so heavy an element, second variation can be a third off a self-consistent result.", "None of the insulators with first-row d³ or high-spin d⁵ ions that we set against measurement had a measured anisotropy over 0.3 meV per magnetic atom. Where the calculated one was larger, PBE and r²SCAN have differed by as much as a factor of two or three.", "The anisotropy is for 0 K, and includes the dipolar energy. We haven't tested the orbital moments against measurements.", "An element's sites are numbered as they come in the structure.", "The remaining notes are on the crystal's structure and ground state.", "In our tests on five chlorides and bromides, the gap in r²SCAN with a U was up to 1.5 eV too narrow.", "r²SCAN+U+rVV10 can choose the wrong magnetic order, or give one to a crystal that really has none."], "caution": "Some of these results are doubtful; see the notes after them.", "values": {"anisotropy_constant_MJ_per_m3": 0.18, "anisotropy_energy_meV_per_magnetic_atom": 0.37, "easy_axis": "[0.47 −0.11 1]", "hard_axis": "[0.24 1 0.35]", "direction_is_clear_of_the_known_error": null, "spin_magnetisation_T": 0.14, "orbital_moments_μB": {"spins along [0.47 −0.11 1]": {"Mn": 0.037, "Br3": 0.009, "Br2": 0.014, "Br1": -0.002}, "spins along [1 0.33 0.17]": {"Mn": 0.027, "Br3": -0.001, "Br2": 0.018, "Br1": 0.001}}}, "structure": {"cell": {"a": 7.055, "b": 7.165, "c": 8.434, "alpha": 94.23, "beta": 119.22, "gamma": 112.46}, "sites": [["K", "1a", 0, 0, 0], ["Tl", "2i", 0.5044, 0.2803, 0.7483], ["Mn", "1g", 0, 0.5, 0.5], ["Br", "2i", 0.1074, 0.3689, 0.8221], ["Br", "2i", 0.0341, 0.8236, 0.6634], ["Br", "2i", 0.4507, 0.7025, 0.6314]], "relaxed_in": "r²SCAN+U+rVV10 (U = 1.7 eV on Mn)", "starting_structure": "a calculated one from the Alexandria database"}, "ground_state": {"method": "r²SCAN+U+rVV10", "program": "dft", "energy_above_hull_meV_per_atom": 94, "magnetic_order": "ferromagnetic", "kind_of_order_is_decided_in_this_method": false}, "notes_on_the_results": {"notes": ["These values may be far off, even in sign, since it is an insulator whose Mn has 4 of one spin's d orbitals, and none of the other's, over 80% full.", "Spin–orbit coupling is added to the collinear state by second variation. In r²SCAN the spin moments within atomic spheres are Mn 3.83, Br3 −0.03, Br2 −0.04, Br1 0.04 μB. This calculation leaves out the U, so its moments and gap differ from the ground state's. Without spin–orbit coupling, and on a rough k-mesh, the gap is about 0.5 eV.", "The easiest direction comes out as [0.47 −0.11 1]. Spins along [1 0.33 0.17] cost 0.374 meV per magnetic atom more, and along [0.24 1 0.35], the hardest, 0.572. The barrier between the first two is K = 0.184 MJ/m³, to within about 0.002 from the k-points and their smearing.", "In meV per magnetic atom, the energy along [1 0.33 0.17] less that along [0.47 −0.11 1] is made of +0.369 from spin–orbit coupling in second variation and +0.005 from the dipolar fields between the atoms (without a sample's shape). Half the change in each element's spin–orbit energy is K −0.001, Tl +0.004, Mn −0.051, Br +0.392. That splits what two elements cause together equally between them, and would add up to the first part if second order were exact.", "Orbital moments are means over a site's atoms, projected on orthogonalised (Löwdin) atomic orbitals, in second variation, and positive where parallel to the atom's spin.", "The anisotropy field 2|K|/M would be 3.23 T and the hardness 3.36, but no field, magnetic hardness or energy product is given as a value where μ₀M is under 0.2 T.", "The dipolar part is summed over the spin density of the run without spin–orbit coupling. It leaves out each atom's field on itself, taking an atom to be all the points that lie nearest to it. With touching spheres as the atoms, it would be +0.008 meV per magnetic atom, in place of +0.005.", "In its projected form, r²SCAN sees the spin density only along the direction that is being tested, so a tilt of the spins away from that direction has no exchange field.", "The finest k-mesh has 480 points, with a smearing of 0.05 eV. The directions are compared by their free energies at that smearing. The PAW data and the cutoff, of 528 eV, are the defaults of the DFT code.", "The remaining notes are on the crystal's structure and ground state.", "The crystal's relaxation moved far from the starting structure.", "The magnetic order is undecided, since the lowest states are too close to rank with confidence.", "The gap depends on the order: in r²SCAN+U+rVV10 and on the same k-points, another state, with opposed spins and no net moment, has a gap that is 0.09 eV wider."]}, "run_times": {"this_property": ["r²SCAN single point (10 atoms, 60 k-points, spin-polarised): 45 s on 4 vCPUs (Intel Xeon).", "NumPy and SciPy, dipolar sum over the spin density: 13 s on 4 vCPUs (Intel Xeon).", "r²SCAN single point with force-theorem magnetic anisotropy, continued from the converged state (10 atoms, 60 k-points, 480-point k-mesh for the non-self-consistent bands, spin-polarised): 7.4 min on 4 vCPUs (Intel Xeon).", "Together these used 33 vCPU-minutes."]}}